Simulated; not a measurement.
{"formula": "Pd8Au2Al", "space_group": "C2/m", "property": "plasma frequency and Fermi velocity", "method": {"name": "r²SCAN", "program": "The DFT code and BoltzTraP2 26.3.1", "known_error": "In our tests on 28 metals, its plasma frequencies missed the measured ones by 13% in the median and were mostly too high, most of all in the magnets Fe and FeSn, at 1.7 and 2.6 times the measured."}, "notes": ["BoltzTraP2 interpolated the bands from 16682 irreducible k-points. The sums over the Fermi surface are at 300 K, without spin–orbit coupling. The plasma frequency is Drude's, unscreened. All electrons are taken to have one mean free path λ, which isn't calculated. Correlations that make electrons heavier are left out."], "structure": {"cell": {"a": 14.1, "b": 3.95, "c": 6.264, "beta": 106.29}, "sites": [["Pd", "4i", 0.0871, 0, 0.4405], ["Pd", "4i", 0.1768, 0, 0.9084], ["Pd", "4i", 0.3691, 0, 0.8297], ["Pd", "4i", 0.4563, 0, 0.2713], ["Au", "4i", 0.2746, 0, 0.3614], ["Al", "2a", 0, 0, 0]], "relaxed_in": "r²SCAN", "starting_structure": "a calculated one from the Alexandria database"}, "values": {"plasma_frequency_eV": 4.14, "rms_fermi_velocity_1e5_m_per_s": 3.35, "resistivity_times_mean_free_path_1e-16_ohm_m2": 12.7, "lowest_plasma_frequency_eV": 3.63, "highest_plasma_frequency_eV": 4.67, "resistivity_times_mean_free_path_along_best_axis_1e-16_ohm_m2": 11.7, "resistivity_times_mean_free_path_along_worst_axis_1e-16_ohm_m2": 15.2}, "ground_state": {"method": "r²SCAN", "program": "dft", "energy_above_hull_meV_per_atom": 6, "magnetic_order": "none"}, "notes_on_the_results": {"notes": ["The plasma frequency is 4.67 eV at 25° from [101], 4.06 along b and 3.63 at 18° from [10−1], with a root mean square of 4.14. On their own k-mesh, these sums have 0.89 states per eV and atom at the Fermi level.", "The resistivity times λ is 11.7 × 10⁻¹⁶ Ω m² at 28° from [101], 11.9 along b and 15.2 at 16° from [10−1], with a harmonic mean of 12.7."]}, "run_times": {"this_property": ["r²SCAN single point with band energies, 42 runs (11 atoms, 315 k-points): from 17 s (bands at 128 k-points) to 33 s (bands at 834 k-points) on 16 vCPUs (AMD EPYC), summing to 19 min.", "BoltzTraP2, band interpolation and Boltzmann transport, 4 runs (11 atoms, 10 bands): from 6 s (128 irreducible k-points) to 47 s (2,740 irreducible k-points) on 4 vCPUs (Intel Xeon), summing to 75 s.", "BoltzTraP2, band interpolation and Boltzmann transport, 2 runs (11 atoms, 10 bands): 2.0 min (7,352 irreducible k-points) and 19 min (16,682 irreducible k-points) on 32 vCPUs (Intel Xeon).", "Together these used 16 vCPU-hours."]}}